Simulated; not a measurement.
{"formula": "Ba3Sr4O7", "space_group": "Immm", "property": "Bader charges", "method": {"name": "r²SCAN, with Bader's analysis of the density", "program": "our DFT code", "known_error": "In our tests on over 100 crystals, our DFT code's and VASP's mean charges of an element differed by 0.01 e in the median, and by about 0.3 e at most, in perchlorates, where our DFT code's match a calculation with all the electrons."}, "notes": ["A Bader charge is not an oxidation state: in a salt it's usually smaller, and in an alloy it also counts how the atoms share the space.", "Our own script averages the atoms' charges, and gives any maximum of the density on a bond between two like atoms of a non-metal or metalloid to those atoms.", "The remaining notes are on the crystal's structure and ground state.", "The gap in r²SCAN is typically 20 to 30% too narrow, by our tests."], "values": {"mean_charges_e": {"Ba": 1.46, "Sr": 1.55, "O": -1.51}, "mean_basin_volumes_Å3": {"Ba": 23.8, "Sr": 17.8, "O": 17.6}}, "structure": {"cell": {"a": 3.763, "b": 5.337, "c": 26.465}, "sites": [["Ba", "2a", 0, 0, 0], ["Ba", "4i", 0, 0, 0.1451], ["Sr", "4i", 0, 0, 0.2852], ["Sr", "4i", 0, 0, 0.4282], ["O", "2d", 0.5, 0, 0.5], ["O", "4j", 0.5, 0, 0.0735], ["O", "4j", 0.5, 0, 0.2221], ["O", "4j", 0.5, 0, 0.3596]], "relaxed_in": "r²SCAN", "starting_structure": "a calculated one from the Materials Project"}, "ground_state": {"method": "r²SCAN", "program": "our DFT code", "energy_above_hull_meV_per_atom": 36, "magnetic_order": "none"}, "run_times": {"this_property": ["Our DFT code, r²SCAN single point with Bader charges (14 atoms, 160 k-points): 17 s on 4 vCPUs (AMD EPYC)."]}}